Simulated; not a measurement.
{"formula": "TlLaCu2F8", "space_group": "I422", "property": "magnetic ground state among collinear orders", "method": {"name": "r²SCAN", "program": "dft", "known_error": "On insulators without a U in our tests, it told rightly whether a magnet has a net moment or is an antiferromagnet in 124 of 135, missed measured ordered moments by 0.4 μB on average, and gave an order to 9 of 22 that really have none. Its competing phases and elements may have used any of our builds. Put on one zero, their energies agreed within 0.13 meV per atom in nine of ten, but about one magnetic run in fifty ended in another state."}, "notes": ["The moments are spins alone, and a site's is that within a sphere whose radius is about 0.4 of its atom's shortest bond.", "The values with spin–orbit coupling rest on a further run, with no atom moved and the spins started along c. All the others leave it out."], "caution": "Some of these results are doubtful; see the notes after them.", "structure": {"cell": {"a": 5.922, "c": 10.622}, "sites": [["Tl", "2a", 0, 0, 0], ["La", "2b", 0, 0, 0.5], ["Cu", "4d", 0, 0.5, 0.25], ["F", "16k", 0.1347, 0.3131, 0.6276]], "relaxed_in": "r²SCAN", "starting_structure": "a calculated one, made by putting other elements into a structure from the Materials Project or the Crystallography Open Database and relaxing it with the learned potential PET-OMat"}, "values": {"magnetic_order": "ferromagnetic", "kind_of_order_is_decided_in_this_method": false, "net_moment_μB_per_formula_unit": 2.0, "magnetisation_T": 0.13, "site_moments_μB": {"Cu": 0.76, "F": 0.06}, "with_spin_orbit": {"sizes_of_spin_moments_μB": {"Cu": 0.76}, "net_spin_moment_μB_per_formula_unit": 2.0}, "without_it_on_the_same_k_points": {"sizes_of_spin_moments_μB": {"Cu": 0.76}, "net_spin_moment_μB_per_formula_unit": 2.0}, "list_of_orders": [{"order": "spins opposed in none of the Cu–Cu pairs at 4.19 Å and all at 5.31 Å", "energy_meV_per_magnetic_atom": -0.2}, {"order": "parallel spins", "energy_meV_per_magnetic_atom": 0}, {"order": "spins opposed in half of the Cu–Cu pairs at 4.19 Å and half at 5.31 Å", "energy_meV_per_magnetic_atom": 0.0}, {"order": "spins opposed in half of the Cu–Cu pairs at 4.19 Å and all at 5.31 Å", "energy_meV_per_magnetic_atom": 0.0}, {"order": "spins opposed in all of the Cu–Cu pairs at 4.19 Å and none at 5.31 Å", "energy_meV_per_magnetic_atom": 0.1}]}, "ground_state": {"method": "r²SCAN", "program": "dft", "energy_above_hull_meV_per_atom": 47}, "notes_on_the_results": {"notes": ["By their coarse meshes of k-points, the list's energies can be several meV off.", "The lowest orders that were compared lie within 1 meV per magnetic atom of each other, so in this method the crystal would order only below about 10 K, if at all, unless other pairs of spins couple more strongly.", "The magnetic order is undecided, since the lowest states are too close to rank with confidence. One of them has opposed spins and no net moment, and the values are for another.", "No state is clearly lower than this one, of those found from eight collinear starts. The list's distances and energies, per Cu, are from rougher runs with fewer k-points, on the structure relaxed from parallel spins. With the full k-points, and relaxed only where that promised a gain, the best other state lies 0.2 meV per Cu lower. That is so slight that parallel spins are shown by convention. The gap depends on the order: in r²SCAN and on the same k-points, another state, with opposed spins and no net moment, has a gap that is 0.10 eV wider. The list leaves out further states, from +0.1 up.", "Without a U, the gap in r²SCAN of a compound with moments on an open d shell can be several times too narrow."]}}